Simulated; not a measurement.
{"formula": "MgPdAuZn", "space_group": "Pmmm", "property": "Mössbauer parameters", "of": {"nucleus": "197Au"}, "method": {"name": "r²SCAN", "program": "dft", "known_error": "Those of linear gold(I) were 11 to 38% too small, and those of square-planar gold(III) up to 1.9 mm/s off, most of all where the measured one is near zero."}, "notes": ["Spin–orbit coupling is left out, which can move the gradients at and beside Au. In our tests it moved some heavy elements' by next to nothing, and Bi's in Bi₂Se₃ by over half.", "The line was fitted to shifts from −1.47 to +2.45 mm/s, so one outside that range may be further off."], "values": {"sites": {"Au": {"isomer_shift_mm_per_s": null, "quadrupole_splitting_mm_per_s": 1.47, "Vzz_1e21_V_per_m2": 13.6, "asymmetry": 0.33, "Vzz_axis": "along a"}}}, "structure": {"cell": {"a": 3.508, "b": 4.214, "c": 4.204}, "sites": [["Mg", "1a", 0, 0, 0], ["Pd", "1d", 0.5, 0, 0.5], ["Au", "1f", 0.5, 0.5, 0], ["Zn", "1g", 0, 0.5, 0.5]], "relaxed_in": "r²SCAN", "starting_structure": "a calculated one from the Alexandria database"}, "ground_state": {"method": "r²SCAN", "program": "dft", "energy_above_hull_meV_per_atom": 60, "magnetic_order": "none"}, "notes_on_the_results": {"notes": ["The parameters are for atoms at rest. Velocities are for the γ ray of 77.3 keV. The splitting has the sign of eQVzz, for the ground level's tabulated quadrupole moment Q of +547 mb (Stone, IAEA, INDC(NDS)-0833, 2021).", "At Au the isomer shift comes out as +3.50 mm/s.", "By Löwdin's projections in the DFT code, Au's d orbitals hold 9.79 electrons, and dxy + dx²−y² − (dxz + dyz)/2 − dz² is −0.02, with z along the axis of Vzz. These counts move charge from anions to cations, so they compare only between sites with like neighbours, and to about 0.03 electron. A positive imbalance makes Vzz more positive, but uneven p orbitals, which aren't counted, often outweigh it.", "The isomer shift is against a source in Pt, from the density at the nucleus by a straight line that is fitted to the measured shifts of 12 sites. It misses those by nearly a fifth of their range, so the shift isn't given as a value."]}, "run_times": {"this_property": ["r²SCAN single point with electric field gradients (4 atoms, 15,732 k-points): 3.2 min on 4 vCPUs (Intel Xeon).", "r²SCAN single point with electric field gradients on a coarser k-mesh as a check (4 atoms, 6,188 k-points): 88 s on 4 vCPUs (Intel Xeon).", "r²SCAN single point (4 atoms, 3,146 k-points): 47 s on 4 vCPUs (Intel Xeon).", "Together these used 22 vCPU-minutes."]}}